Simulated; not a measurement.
{"formula": "PdSb2F12", "space_group": "P-1", "property": "band gap under pressure", "method": {"name": "r²SCAN+rVV10, from cells of slightly less and more volume with the shape and atoms relaxed, at 0 K", "program": "dft", "known_error": "In our tests of r²SCAN on nine mostly stiff crystals without moments, the gap's dE/d ln V was on average 1.0 eV from the measured one and its dE/dP 7 meV per GPa, though a soft crystal's error per GPa can be many times that."}, "notes": ["Its molecules, chains or layers are only weakly bound to one another, so the modulus, and any slope per GPa, is rough.", "The slopes leave out spin–orbit coupling, which can change them."], "caution": "Some of these results are doubtful; see the notes after them.", "structure": {"cell": {"a": 5.03, "b": 5.218, "c": 8.489, "alpha": 77.72, "beta": 87.86, "gamma": 70.39}, "sites": [["Pd", "1a", 0, 0, 0], ["Sb", "2i", 0.2307, 0.5333, 0.7255], ["F", "2i", 0.1476, 0.249, 0.2703], ["F", "2i", 0.1584, 0.2784, 0.6251], ["F", "2i", 0.1769, 0.295, 0.9353], ["F", "2i", 0.2924, 0.7576, 0.8764], ["F", "2i", 0.3139, 0.7619, 0.5463], ["F", "2i", 0.3881, 0.6767, 0.2255]], "relaxed_in": "r²SCAN+rVV10", "starting_structure": "a guess, made by putting other elements into another crystal's structure, and relaxing or resizing it with learned potentials"}, "values": {"gap_slope_with_pressure_meV_per_GPa": -36.3, "gap_slope_with_log_volume_eV": 0.76, "least_direct_gap_slope_with_log_volume_eV": 0.75, "hydrostatic_bulk_modulus_GPa": 21.0}, "ground_state": {"method": "r²SCAN+rVV10", "program": "dft", "energy_above_hull_meV_per_atom": 49, "band_gap_eV": 0.88, "band_gap_with_spin_orbit_eV": 0.86, "magnetic_order": "none"}, "notes_on_the_results": {"notes": ["With 2% less and more volume (steps of 0.02 in ln V), and the shape and atoms relaxed, the pressure changes by +0.46 and −0.38 GPa, which is a bulk modulus of 21.0 GPa. Each 1% of volume changes a by 0.59%, b by 0.27% and c by 0.26%, and the angles too.", "The r²SCAN+rVV10 gap changes by −15 meV when squeezed and by +15 meV when stretched, so dE/d ln V is 0.76 eV and dE/dP is −36.3 meV per GPa.", "The least direct gap changes by −15 meV when squeezed and by +15 meV when stretched, so its dE/d ln V is 0.75 eV and its dE/dP is −35.7 meV per GPa.", "A slope of under 1 eV in the volume is within the method's error, so even its sign is unsure.", "The remaining notes are on the crystal's structure and ground state.", "The crystal lies 49 meV per atom above another structure of this formula, one from our own calculations in space group R-3.", "In our tests on compounds of Rh, Ir, Pd, Pt or Au with oxygen or a halogen, so narrow a gap in r²SCAN+rVV10 was typically 45 to 65% narrower than HSE06's, which may itself be too wide."]}, "run_times": {"this_property": ["r²SCAN+rVV10 relaxation in a fixed cell, 11 runs (15 atoms, 192 k-points): from 13 s (1 step) to 43 s (7 steps) on 16 vCPUs (AMD EPYC), summing to 4.8 min.", "r²SCAN+rVV10 single point with band energies, 3 runs (15 atoms, 120 k-points): from 10 s to 12 s (both of those: bands at 97 k-points) on 16 vCPUs (AMD EPYC), summing to 33 s.", "Together these used 85 vCPU-minutes."]}}